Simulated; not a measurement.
{"formula": "KSr2PuO6", "space_group": "P2_1/c", "property": "electric field gradients and quadrupole couplings", "method": {"name": "r²SCAN+U (U = 1 eV on Pu)", "program": "dft", "known_error": "In our tests on 74 crystals, none a known magnet or with a U, 83 quadrupole couplings lay typically 10% from the measured ones, but small ones can be far off, and in four salts with nearly degenerate d orbitals Fe's Mössbauer splittings were mostly 1.6 to 3 times too large."}, "notes": ["The gradients are for atoms at rest. Vzz is the tensor's principal value of largest size. A coupling is the size of eQVzz/h, for the isotope's tabulated quadrupole moment Q (Stone, IAEA, INDC(NDS)-0833, 2021). A site's number counts its element's sites in the structure's order.", "Spin–orbit coupling is left out, which can move the gradients at and beside Pu. In our tests it moved some heavy elements' by next to nothing, and Bi's in Bi₂Se₃ by over half.", "The gradients are those of the magnetic state, whose order, uneven filling of the orbitals or slight distortion can give a site a gradient or an asymmetry that the structure's symmetry forbids. Where it makes a site's atoms differ, the largest is given. An NQR line leaves out the hyperfine field of that order, which would split it.", "The remaining notes are on the crystal's structure and ground state.", "With spin–orbit coupling a gap in r²SCAN+U is usually too narrow, so it needn't be nearer the real one than the gap without.", "r²SCAN+U can choose the wrong magnetic order, or give one to a crystal that really has none."], "caution": "Some of these results are doubtful; see the notes after them.", "values": {"sites": {"K": {"Vzz_1e21_V_per_m2": -2.72, "asymmetry": 0.16, "Vzz_axis": "at 19° to its shortest bond (to O)", "isotope": "39K", "quadrupole_coupling_size_MHz": 3.96, "highest_NQR_line_MHz": 1.99}, "Sr": {"Vzz_1e21_V_per_m2": 6.91, "asymmetry": 0.81, "isotope": "87Sr", "quadrupole_coupling_size_MHz": 50.9, "highest_NQR_line_MHz": 8.02}, "Pu": {"Vzz_1e21_V_per_m2": null}, "O1": {"Vzz_1e21_V_per_m2": 4.41, "asymmetry": 0.39, "isotope": "17O", "quadrupole_coupling_size_MHz": 2.73, "highest_NQR_line_MHz": 0.796}, "O2": {"Vzz_1e21_V_per_m2": 4.71, "asymmetry": 0.31, "isotope": "17O", "quadrupole_coupling_size_MHz": 2.92, "highest_NQR_line_MHz": 0.858}, "O3": {"Vzz_1e21_V_per_m2": 4.98, "asymmetry": 0.05, "isotope": "17O", "quadrupole_coupling_size_MHz": 3.08, "highest_NQR_line_MHz": 0.924}}}, "structure": {"cell": {"a": 5.971, "b": 6.35, "c": 10.328, "beta": 123.47}, "sites": [["K", "2a", 0, 0, 0], ["Sr", "4e", 0.2164, 0.0496, 0.7338], ["Pu", "2d", 0.5, 0, 0.5], ["O", "4e", 0.1873, 0.1621, 0.4641], ["O", "4e", 0.2462, 0.7483, 0.8988], ["O", "4e", 0.4236, 0.0924, 0.2941]], "relaxed_in": "r²SCAN+U (U = 1 eV on Pu)", "starting_structure": "a calculated one from the Alexandria database"}, "ground_state": {"method": "r²SCAN+U", "program": "dft", "energy_above_hull_meV_per_atom": 0, "magnetic_order": "ferromagnetic", "kind_of_order_is_decided_in_this_method": false}, "notes_on_the_results": {"notes": ["In 10²¹ V/m², Vzz comes out as +17.3 (asymmetry 0.98) at Pu. That isn't given as a value, since the f shell may be partly filled, and this calculation can't be relied on for which of its orbitals are filled.", "Where the asymmetry is near 1, Vzz's sign and axis say little.", "The remaining notes are on the crystal's structure and ground state.", "The ground state's moments on plutonium are the spins alone, without the orbital moments that spin–orbit coupling brings. The real moments on plutonium, and their order, may be quite different, or they may vanish.", "The magnetic order is undecided, since the lowest states are too close to rank with confidence.", "The gap depends on the order: in r²SCAN+U and on the same k-points, another state, with opposed spins and no net moment, has a gap that is 0.06 eV wider.", "The electrons with a U may settle in several states, and this is the lowest that a search found in this cell."]}, "run_times": {"this_property": ["r²SCAN+U single point with electric field gradients (20 atoms, 160 k-points, spin-polarised): 71 s on 16 vCPUs (Intel Xeon)."]}}